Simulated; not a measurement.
{"formula": "Sr2RhO4", "space_group": "I4_1/acd", "property": "surface energy and work function", "of": {"face": "(0 0 1)", "termination": "O, with Sr at 0.14 Å beneath it as cut"}, "method": {"name": "r²SCAN on a slab", "program": "dft", "known_error": "In our r²SCAN tests on four faces of Fe and Ni, work functions were 0.25 to 1.0 eV too low, and Fe's mean surface energy matched measurement; other magnets' are untested."}, "notes": ["The slab was started in the crystal's magnetic order, and no other was tried at the face.", "The surface stress is rough: in our test on one face of a metal, it went from 0.8 to 1.9 N/m with the mesh and the thickness.", "The moments are sizes, for each element's outermost atoms, however deep those lie. Each is within a sphere whose radius is about 0.4 of its atom's shortest bond, so a change in that bond at the face changes the value by that alone.", "The cut breaks 13.5 Sr–O (2.48 Å) bonds per nm², for the two new faces together.", "The slab is bare and stoichiometric. A learned potential (PET-OMat) chose its cut and starting positions, from which r²SCAN relaxed it. A reconstruction may have been missed, and no other thickness was tried.", "The remaining notes are on the crystal's structure and ground state.", "Without a U, r²SCAN can turn an insulating oxide or halide with moments into a metal.", "r²SCAN can give a metal moments that are too large, or that the real one lacks, and can choose the wrong order."], "caution": "The crystal's structure or ground state is in some doubt; see the notes after the results.", "structure": {"origin_choice": 2, "cell": {"a": 5.448, "c": 25.834}, "sites": [["Sr", "16d", 0, 0.25, 0.0508], ["Rh", "8a", 0, 0.25, 0.375], ["O", "16d", 0, 0.25, 0.2953], ["O", "16f", 0.2004, 0.4504, 0.125]], "relaxed_in": "r²SCAN", "starting_structure": "a calculated one from the Materials Project", "slab": {"atoms": 28, "thickness_A": 12.9, "surface_cell": {"a": 5.45, "b": 5.45, "gamma": 90.0}}}, "values": {"surface_energy_J_per_m2": 0.67, "work_function_eV": 2.89, "tensile_surface_stress_averaged_over_directions_N_per_m": 1.7, "outer_atoms_move_out_from_slab_middle_A": {"O": 0.0}, "moment_within_spheres_of_topmost_atoms_μB": {"Rh": 0.52}, "their_moment_within_spheres_in_the_crystal_μB": {"Rh": 0.52}}, "ground_state": {"method": "r²SCAN", "program": "dft", "energy_above_hull_meV_per_atom": 0, "magnetic_order": "ferromagnetic", "kind_of_order_is_decided_in_this_method": false}, "notes_on_the_results": {"notes": ["The remaining notes are on the crystal's structure and ground state.", "The magnetic order is undecided, since the lowest states are too close to rank with confidence.", "The Rh ions lie on a symmetry axis and, by a rough count from the net moment, may have their d level partly filled. Uniform strains that split it led to no clearly lower state, but no run started from a Jahn–Teller distortion that alternates from ion to ion. So r²SCAN could have missed a gap that needs such a distortion, or an order of the orbitals or charges.", "The ground state leaves out spin–orbit coupling, which is strong on Rh, and can change or remove the moments, and with them the order and any gap."]}, "run_times": {"this_property": ["The learned potential PET-OMat, first guess at the structure, which DFT may not use (28 atoms): 14 s on 4 vCPUs (AMD EPYC).", "The learned potential PET-OMat, screening and relaxations of candidate slabs, 4 runs: from 2.0 min (at most 96 atoms, 1 face) to 5.8 min (at most 160 atoms, 7 faces) on 16 vCPUs (AMD EPYC), summing to 13 min.", "r²SCAN relaxation in a fixed cell (28 atoms, 49 k-points, spin-polarised, cell with vacuum, 5 steps): 88 s on 4 vCPUs (Intel Xeon 6975P-C).", "r²SCAN relaxation in a fixed cell, 2 runs (21 k-points, spin-polarised, cell with vacuum, 6 steps): 1.9 min (56 atoms) and 8.1 min (84 atoms) on 16 vCPUs (AMD EPYC).", "r²SCAN single point, 2 runs (28 atoms, spin-polarised): 4.1 min (600 k-points) and 5.0 min (100 k-points, cell with vacuum) on 4 vCPUs.", "r²SCAN single point (56 atoms, 50 k-points, spin-polarised, cell with vacuum): 10 s on one H100 GPU.", "r²SCAN single point, 3 runs (spin-polarised): from 2.5 min (28 atoms, 600 k-points) to 11 min (84 atoms, 40 k-points, cell with vacuum) on 16 vCPUs (AMD EPYC), summing to 17 min.", "r²SCAN single point with band energies (56 atoms, 50 k-points, bands at 22 k-points, spin-polarised, cell with vacuum): 5.1 min on 16 vCPUs (AMD EPYC).", "Together these used 13 vCPU-hours and 10 s of an H100.", "These runs were for 3 cuts of its faces together."]}}